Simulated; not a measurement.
{"formula": "Sr6Ti3MoO14", "space_group": "Pmm2", "property": "Bader charges", "method": {"name": "r²SCAN+U (U = 1.4 eV on Ti and 2.7 eV on Mo), with Bader's analysis of the density", "program": "our DFT code", "known_error": "In our tests on over 100 crystals, our DFT code's and VASP's mean charges of an element differed by 0.01 e in the median, and by about 0.3 e at most, in perchlorates, where our DFT code's match a calculation with all the electrons."}, "notes": ["Sites are numbered by element in the order of the structure's list, and are given only where an element's atoms differ by 0.05 e or more.", "A Bader charge is not an oxidation state: in a salt it's usually smaller, and in an alloy it also counts how the atoms share the space.", "Our own script averages the atoms' charges, and gives any maximum of the density on a bond between two like atoms of a non-metal or metalloid to those atoms.", "Electrons between the atoms, as in an electride, count as an atom's unless the density has a maximum there.", "The remaining notes are on the crystal's structure and ground state.", "r²SCAN+U can choose the wrong magnetic order, or give one to a crystal that really has none.", "With a U, an order of the d orbitals can distort a crystal far more than it really does."], "caution": "The crystal's structure or ground state is in some doubt; see the notes after the results.", "structure": {"cell": {"a": 3.903, "b": 3.94, "c": 20.499}, "sites": [["Sr", "1a", 0, 0, 0], ["Sr", "1a", 0, 0, 0.1816], ["Sr", "1a", 0, 0, 0.3758], ["Sr", "1d", 0.5, 0.5, 0.5049], ["Sr", "1d", 0.5, 0.5, 0.6875], ["Sr", "1d", 0.5, 0.5, 0.8701], ["Ti", "1a", 0, 0, 0.5909], ["Ti", "1a", 0, 0, 0.7842], ["Ti", "1d", 0.5, 0.5, 0.0865], ["Mo", "1d", 0.5, 0.5, 0.284], ["O", "1a", 0, 0, 0.4958], ["O", "1a", 0, 0, 0.6877], ["O", "1a", 0, 0, 0.8795], ["O", "1b", 0, 0.5, 0.0881], ["O", "1b", 0, 0.5, 0.2834], ["O", "1b", 0, 0.5, 0.5924], ["O", "1b", 0, 0.5, 0.7829], ["O", "1c", 0.5, 0, 0.0876], ["O", "1c", 0.5, 0, 0.2834], ["O", "1c", 0.5, 0, 0.5924], ["O", "1c", 0.5, 0, 0.783], ["O", "1d", 0.5, 0.5, 0.1825], ["O", "1d", 0.5, 0.5, 0.3857], ["O", "1d", 0.5, 0.5, 0.9912]], "relaxed_in": "r²SCAN+U (U = 1.4 eV on Ti and 2.7 eV on Mo)", "starting_structure": "a guess, made by putting other elements into another crystal's structure, and relaxing or resizing it with learned potentials"}, "values": {"mean_charges_e": {"Sr": 1.61, "Ti": 2.37, "Mo": 2.32, "O": -1.36}, "charges_of_unlike_sites_e": {"O1": -1.4, "O2": -1.35, "O3": -1.41, "O4": -1.35, "O5": -1.28, "O6": -1.35, "O7": -1.35, "O8": -1.36, "O9": -1.32, "O10": -1.34, "O11": -1.34, "O12": -1.35, "O13": -1.43, "O14": -1.41}, "mean_basin_volumes_Å3": {"Sr": 16.2, "Ti": 6.6, "Mo": 9.9, "O": 13.4}}, "ground_state": {"method": "r²SCAN+U", "program": "our DFT code", "energy_above_hull_meV_per_atom": 7, "magnetic_order": "antiferromagnetic", "kind_of_order_is_decided_in_this_method": false}, "notes_on_the_results": {"notes": ["The remaining notes are on the crystal's structure and ground state.", "The crystal's structure is within 0.1 Å of space group P4mm.", "The crystal's relaxation began in space group P4mm with 24 atoms in the primitive cell, and didn't keep that symmetry.", "The magnetic order is undecided, since the states that were compared may fill their orbitals differently.", "The ground state's Fermi level lies about 1.2 eV above a gap of about 0.8 eV, with 4 electrons between them for every 48 atoms.", "The crystal comes out as a metal with its U, which suits insulators: a U favours moments, and an order of charges or orbitals that would open a gap can be missed."]}, "run_times": {"this_property": ["Our DFT code, r²SCAN+U single point with Bader charges (48 atoms, 160 k-points, spin-polarised): 5.5 min on 16 vCPUs (AMD EPYC)."]}}